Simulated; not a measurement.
{"formula": "Mn2RhAu", "space_group": "Pmmm", "property": "Bader charges", "method": {"name": "r²SCAN, with Bader's analysis of the density", "program": "our DFT code", "known_error": "In our tests on over 100 crystals, our DFT code's and VASP's mean charges of an element differed by 0.01 e in the median, and by about 0.3 e at most, in perchlorates, where our DFT code's match a calculation with all the electrons."}, "notes": ["A Bader charge is not an oxidation state: in a salt it's usually smaller, and in an alloy it also counts how the atoms share the space.", "Our own script averages the atoms' charges, and gives any maximum of the density on a bond between two like atoms of a non-metal or metalloid to those atoms.", "Electrons between the atoms, as in an electride, count as an atom's unless the density has a maximum there.", "The values leave out spin–orbit coupling.", "The remaining notes are on the crystal's structure and ground state.", "r²SCAN can give a metal moments that are too large, or that the real one lacks, and can choose the wrong order.", "r²SCAN's large moments on Mn made several metals' volumes over 5% too large in our tests."], "structure": {"cell": {"a": 2.895, "b": 3.619, "c": 5.702}, "sites": [["Mn", "2q", 0, 0, 0.2327], ["Rh", "1f", 0.5, 0.5, 0], ["Au", "1h", 0.5, 0.5, 0.5]], "relaxed_in": "r²SCAN", "starting_structure": "a calculated one from the Alexandria database"}, "values": {"mean_charges_e": {"Mn": 0.82, "Rh": -0.77, "Au": -0.88}, "mean_basin_volumes_Å3": {"Mn": 11.0, "Rh": 17.5, "Au": 20.2}}, "ground_state": {"method": "r²SCAN", "program": "our DFT code", "energy_above_hull_meV_per_atom": 0, "magnetic_order": "antiferromagnetic"}, "notes_on_the_results": {"notes": ["The remaining notes are on the crystal's structure and ground state.", "The crystal's relaxation began in space group P4/mmm with 4 atoms in the primitive cell, and didn't keep that symmetry."]}, "run_times": {"this_property": ["Our DFT code, r²SCAN single point with Bader charges (8 atoms, 720 k-points, spin-polarised): 20 s on 16 vCPUs (AMD EPYC)."]}}